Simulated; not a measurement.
{"formula": "Mg14ZnNiO16", "space_group": "Pmmm", "property": "electronic permittivity and Born charges", "method": {"name": "HSE06 perturbation theory, with the ions held, on the structure from r²SCAN+U (U = 2.4 eV on Ni), in its magnetic order", "program": "dft", "known_error": "In our tests of HSE06 on 15 magnetic insulators, beside four in which it gave no value or didn't finish, the electronic permittivity was typically 6% from the measured one, and no crystal's mean error was much over 10%, except in two compounds of Eu, whose values were 20 and 51% too high."}, "notes": ["The indices and the reflectance, at normal incidence, hold well below the gap and above the vibrations, and the polarisability is by Clausius and Mossotti's relation. A single permittivity is a mean over directions, and the single index and the reflectance follow from the mean electronic permittivity. The principal indices are listed lowest first, and the birefringence is their spread.", "Tensors have x along a and y in the plane of a and b, and a Born tensor is that of the atom at its site's listed position, with a row for each direction of the field. An element's sites are numbered in the structure's order.", "The structure's stability wasn't tested in HSE06.", "The remaining notes are on the crystal's structure and ground state.", "In our tests on oxides of divalent Mn or Ni, the gap in r²SCAN with a U was mostly too narrow, by up to 1.8 eV.", "r²SCAN+U can choose the wrong magnetic order, or give one to a crystal that really has none."], "caution": "Some of these results are doubtful; see the notes after them.", "values": {"electronic_permittivity": 3.18, "refractive_index": 1.78, "principal_refractive_indices": [1.775, 1.787, 1.792], "birefringence": 0.017, "reflectance_below_the_gap": 0.079, "electronic_polarisability_Å3_per_formula_unit": 30.0, "electronic_permittivity_tensor": [[3.21, 0, 0], [0, 3.15, 0], [0, 0, 3.19]], "born_charges_e": [{"site": "Mg1", "mean": 2.04, "tensor": [[1.99, 0, 0], [0, 2.13, 0], [0, 0, 1.99]]}, {"site": "Mg2", "mean": 2.06, "tensor": [[1.99, 0, 0], [0, 2.2, 0], [0, 0, 1.99]]}, {"site": "Mg3", "mean": 2.0}, {"site": "Mg4", "mean": 2.0, "tensor": [[2.01, 0, 0], [0, 2.01, 0], [0, 0, 1.98]]}, {"site": "Mg5", "mean": 2.01, "tensor": [[2.0, 0, 0], [0, 2.05, 0], [0, 0, 2.0]]}, {"site": "Mg6", "mean": 1.99, "tensor": [[2.02, 0, 0], [0, 1.93, 0], [0, 0, 2.02]]}, {"site": "Mg7", "mean": 2.0, "tensor": [[1.99, 0, 0], [0, 2.01, 0.03], [0, 0.03, 2.01]]}, {"site": "Zn", "mean": 2.33, "tensor": [[2.37, 0, 0], [0, 2.19, 0], [0, 0, 2.43]]}, {"site": "Ni", "mean": 1.93, "tensor": [[2.02, 0, 0], [0, 1.8, 0], [0, 0, 1.97]]}, {"site": "O1", "mean": -2.03, "tensor": [[-2.0, 0, 0], [0, -2.08, 0], [0, 0, -1.99]]}, {"site": "O2", "mean": -2.03, "tensor": [[-1.99, 0, 0], [0, -2.11, 0], [0, 0, -1.99]]}, {"site": "O3", "mean": -2.1, "tensor": [[-2.45, 0, 0], [0, -1.87, 0], [0, 0, -2.0]]}, {"site": "O4", "mean": -2.0, "tensor": [[-2.55, 0, 0], [0, -1.69, 0], [0, 0, -1.76]]}, {"site": "O5", "mean": -2.06, "tensor": [[-1.98, 0, 0], [0, -2.22, 0], [0, 0, -1.99]]}, {"site": "O6", "mean": -2.0, "tensor": [[-1.89, 0, 0], [0, -2.25, 0], [0, 0, -1.88]]}, {"site": "O7", "mean": -2.03, "tensor": [[-1.99, 0, 0], [0, -2.1, 0], [0, 0, -2.0]]}, {"site": "O8", "mean": -2.05, "tensor": [[-1.88, 0, 0], [0, -1.78, 0], [0, 0, -2.51]]}, {"site": "O9", "mean": -1.98, "tensor": [[-1.98, 0, 0], [0, -1.98, -0.01], [0, -0.01, -1.98]]}]}, "structure": {"cell": {"a": 4.207, "b": 8.412, "c": 8.417}, "sites": [["Mg", "1a", 0, 0, 0], ["Mg", "1c", 0, 0, 0.5], ["Mg", "2o", 0.5, 0.2503, 0], ["Mg", "2p", 0.5, 0.2512, 0.5], ["Mg", "2s", 0.5, 0, 0.2501], ["Mg", "2t", 0.5, 0.5, 0.2511], ["Mg", "4u", 0, 0.2508, 0.2505], ["Zn", "1e", 0, 0.5, 0], ["Ni", "1g", 0, 0.5, 0.5], ["O", "1b", 0.5, 0, 0], ["O", "1d", 0.5, 0, 0.5], ["O", "1f", 0.5, 0.5, 0], ["O", "1h", 0.5, 0.5, 0.5], ["O", "2m", 0, 0.2473, 0], ["O", "2n", 0, 0.2487, 0.5], ["O", "2q", 0, 0, 0.2503], ["O", "2r", 0, 0.5, 0.2519], ["O", "4v", 0.5, 0.2508, 0.25]], "relaxed_in": "r²SCAN+U (U = 2.4 eV on Ni)", "starting_structure": "a calculated one from the Materials Project"}, "ground_state": {"method": "r²SCAN+U", "program": "dft", "energy_above_hull_meV_per_atom": 6, "magnetic_order": "antiferromagnetic"}, "notes_on_the_results": {"notes": ["Those differ slightly, which adds to the error of any difference between the runs, and can by itself fail a check.", "The field's k-mesh was a little too coarse. So HSE06's response is corrected by half of the change that PBEsol+U shows from that mesh to a converged one, since HSE06's electronic permittivity changed by about that share in our tests. Uncorrected, the mean electronic permittivity is 3.17."]}, "run_times": {"this_property": ["HSE06 single point (64 atoms, 6 k-points, spin-polarised): 58 s on 16 vCPUs (AMD EPYC).", "HSE06 DFPT permittivity and Born charges with their ground state (64 atoms, 6 k-points, spin-polarised): 45 min on 32 vCPUs (AMD EPYC).", "PBEsol+U single point, 2 runs (64 atoms, spin-polarised): 13 s (3×3×3 k-mesh) and 57 s (90 k-points) on 16 vCPUs (AMD EPYC).", "PBEsol+U single point with band energies, 2 runs (64 atoms, 90 k-points, spin-polarised): 43 s (bands at 5 k-points) and 94 s (bands at 50 k-points) on 16 vCPUs (AMD EPYC).", "PBEsol+U DFPT permittivity and Born charges with their ground state (64 atoms, 6 k-points, spin-polarised): 5.9 min on 16 vCPUs (AMD EPYC).", "PBEsol+U DFPT permittivity and Born charges with their ground state (64 atoms, 3×3×3 k-mesh, further k-points of its own for the field's response, spin-polarised): 2.6 min on 16 vCPUs (AMD EPYC).", "Together these used 27 vCPU-hours."]}}